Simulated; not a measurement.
{"material": "amorphous B₃₄Al₂₅P₂₅Si₁₆ oxide", "family": "silicate glasses and oxynitrides", "design": {"base": "B", "second": "Al", "second_percent": 25, "third": "P", "third_percent": 25, "fourth": "Si", "fourth_percent": 16, "nitrogen": 0}, "nominal_atomic_percent": {"Al": 8.83, "B": 12.01, "O": 64.66, "P": 8.83, "Si": 5.65}, "method": "One cell of this glass, which learned potentials quenched from the melt and DFT then relaxed. One cell's values scatter about the glass's. Springs kept the hot anions from pairing. So fast a quench leaves more disorder than a real glass has, and the composition may really crystallise or unmix. VASP then calculated the cells in r²SCAN+rVV10 at one k-point, without spin. A cell counts as relaxed if no force is over 0.15 eV/Å. A learned potential proposes how the ions follow a strain or a field, and directions in which it slides are pinned. That can leave one cell's modulus a fifth too high. The moduli are Voigt's averages, an upper bound. Neighbours are counted within 1.32 times the cation's usual distance to its three nearest anions, and their means are over the cations. The mean bond length averages each kind of bond's median. The formation energy is from the elements' crystals and molecules, whose runs had their own cutoff and k-meshes, with no correction. The electrons' responses are plain r²SCAN's. The spectrum is of independent electrons on a finer mesh, with the empty bands raised by HSE06's shift. Tauc's line is fitted where α is 30,000 to 200,000 per cm, and no gap is given where it ends well below the cells' lowest transitions. The index is at 633 nm, from ε∞ in a finite field, with that spectrum's dispersion.", "check_against_measurements": {"summary": "Against measurements on dense films and bulk glasses of oxides and oxynitrides, this method's mean error, and its root-mean-square error in a change, were: density 1% low and 5% (45 cases); Young's modulus 18% low and 21% (29 cases); index 1% high and 3% (34 cases); dielectric constant κ 3% low and 37% (76 cases); Tauc gap 13% low and 23% (31 cases, and 1 with no value). Over amorphous materials of all sorts, they were 1% high and 2% for 50 bond lengths, and 1% high and 13% for 53 coordination numbers. No formation energy or thermal conductivity was compared.", "properties": {"density": {"bar": "met", "least_change_taken_as_resolved": "12%"}, "Young's modulus": {"bar": "missed, with an error in a change of 21% (23% among films), against a bar of 11% and 64% for predicting no change", "least_change_taken_as_resolved": "26%"}, "refractive index": {"bar": "missed, with an error in a change of 4.1% among films, against a bar of 3.5% and 19% for predicting no change", "least_change_taken_as_resolved": "7%"}, "dielectric constant κ": {"bar": "missed, with an error in a change of 37% (45% among films), against a bar of 15% and 90% for predicting no change", "least_change_taken_as_resolved": "57%"}, "Tauc gap": {"bar": "missed, with an error in a change of 23%, against a bar of 9% and 39% for predicting no change", "least_change_taken_as_resolved": "26%"}, "mean bond length": {"bar": "missed, with an error in a change of 2.7% among films, against a bar of 2% and 22% for predicting no change", "least_change_taken_as_resolved": "4%"}, "mean coordination number": {"bar": "missed, with an error in a change of 13% (15% among films), against a bar of 10% and 69% for predicting no change", "least_change_taken_as_resolved": "17%"}}}, "atoms_in_the_cell": {"Al": 9, "B": 12, "O": 66, "P": 9, "Si": 6}, "density_g_per_cm3": 2.11, "youngs_modulus_gpa": 44.686, "mean_coordination": 3.722, "mean_bond_length_angstrom": 1.562, "formation_energy_ev_per_atom": -2.718, "static_dielectric_constant": 3.946, "refractive_index": 1.459, "tauc_gap_ev": 7.648, "bulk_modulus_gpa": 28.25, "shear_modulus_gpa": 18.071, "electronic_dielectric_constant": 2.105, "hse06_gap_between_levels_at_gamma_ev": 6.58, "failures": [], "structure_from_the_learned_potential": {"cubic_cell_side_angstrom": 11.288, "positions_angstrom": {"Al": [[3.182, 0.252, 6.559], [1.418, 7.283, 3.586], [7.695, 4.169, 8.902], [5.035, 3.815, 0.62], [0.086, 8.964, 10.499], [9.913, 1.825, 7.966], [0.919, 3.419, 0.746], [3.398, 5.916, 6.769], [4.611, 8.923, 6.327]], "B": [[4.523, 8.198, 10.963], [10.975, 10.335, 4.297], [8.973, 8.765, 8.728], [0.073, 9.274, 2.024], [4.695, 1.099, 0.036], [4.117, 3.891, 3.429], [6.954, 2.254, 7.815], [5.871, 0.053, 7.575], [2.436, 1.582, 10.672], [8.344, 6.568, 1.825], [3.77, 10.372, 4.166], [9.237, 4.935, 3.455]], "O": [[5.685, 8.366, 7.545], [10.788, 3.28, 8.624], [3.382, 2.952, 4.173], [7.609, 7.755, 1.813], [10.144, 1.978, 6.267], [0.788, 7.328, 10.653], [3.665, 10.527, 2.716], [0.203, 0.074, 5.059], [3.777, 9.175, 0.618], [9.058, 9.111, 7.367], [5.424, 8.934, 10.21], [3.069, 6.894, 3.201], [5.335, 7.311, 0.782], [5.727, 7.169, 3.294], [9.619, 4.781, 4.732], [1.6, 8.47, 4.911], [7.755, 8.499, 9.253], [11.194, 4.902, 6.771], [11.235, 10.286, 2.985], [2.061, 5.481, 9.495], [3.545, 0.795, 10.622], [10.771, 0.423, 8.58], [4.301, 7.002, 5.623], [10.058, 8.67, 9.473], [5.166, 0.059, 0.879], [5.827, 9.387, 2.09], [3.378, 2.031, 6.517], [6.491, 10.663, 8.568], [3.005, 11.202, 4.862], [4.232, 4.777, 10.757], [4.267, 3.674, 2.149], [4.239, 5.762, 8.233], [6.377, 3.448, 8.043], [0.389, 8.883, 7.021], [11.102, 9.622, 0.758], [0.46, 4.93, 0.02], [8.442, 3.808, 10.57], [6.306, 1.259, 7.146], [4.612, 9.431, 4.63], [10.021, 7.092, 6.0], [8.695, 6.118, 3.041], [0.477, 8.028, 2.376], [5.361, 2.223, 0.005], [2.753, 4.416, 6.117], [10.532, 2.001, 3.663], [10.122, 9.446, 4.917], [0.691, 3.773, 2.525], [0.607, 5.985, 4.41], [1.137, 10.096, 9.617], [1.909, 6.907, 6.906], [2.897, 9.183, 6.902], [10.737, 2.361, 1.096], [1.345, 1.3, 9.875], [9.406, 3.914, 2.536], [4.644, 4.958, 4.119], [8.64, 5.967, 0.636], [4.749, 10.803, 6.961], [8.252, 2.169, 8.324], [6.635, 4.578, 0.963], [8.971, 4.899, 7.902], [1.245, 2.569, 5.328], [7.038, 5.582, 9.922], [3.655, 7.335, 10.334], [2.325, 2.622, 0.222], [1.814, 0.242, 7.666], [10.925, 5.765, 9.108]], "P": [[0.952, 0.128, 8.905], [6.077, 7.844, 1.966], [0.783, 5.91, 10.2], [2.724, 3.005, 5.574], [10.665, 2.972, 2.491], [4.522, 10.125, 1.53], [7.653, 4.967, 11.182], [1.719, 8.342, 6.424], [10.449, 4.654, 8.094]], "Si": [[11.193, 1.64, 5.147], [10.725, 5.763, 5.435], [10.174, 8.668, 6.323], [6.293, 9.047, 8.858], [3.708, 5.841, 9.727], [4.362, 6.547, 4.044]]}}, "structure_relaxed_by_dft": {"cubic_cell_side_angstrom": 11.387, "positions_angstrom": {"Al": [[3.232, 0.296, 6.583], [1.494, 7.346, 3.654], [7.698, 4.599, 8.916], [5.057, 3.837, 0.62], [0.12, 9.056, 10.549], [9.987, 1.802, 7.944], [0.888, 3.518, 0.737], [3.407, 5.943, 6.822], [4.645, 9.011, 6.461]], "B": [[4.587, 8.151, 11.101], [11.144, 10.442, 4.304], [9.086, 8.878, 8.781], [0.154, 9.306, 2.036], [4.646, 1.077, 0.16], [4.136, 3.997, 3.436], [7.053, 2.211, 8.004], [5.78, 0.059, 7.825], [2.414, 1.616, 10.768], [8.389, 6.637, 1.852], [3.792, 10.364, 4.241], [9.347, 5.022, 3.47]], "O": [[5.719, 8.429, 7.671], [10.746, 3.317, 8.636], [3.381, 3.04, 4.15], [7.607, 7.792, 1.834], [10.283, 2.027, 6.258], [0.817, 7.406, 10.604], [3.626, 10.42, 2.782], [0.259, 0.136, 5.011], [3.802, 9.175, 0.612], [9.197, 9.175, 7.406], [5.548, 8.845, 10.384], [3.146, 6.964, 3.268], [5.311, 7.287, 0.888], [5.789, 7.219, 3.38], [9.777, 4.875, 4.732], [1.654, 8.514, 4.996], [7.851, 8.616, 9.281], [11.283, 4.935, 6.812], [0.015, 10.329, 2.993], [2.096, 5.497, 9.572], [3.514, 0.808, 10.8], [10.945, 0.456, 8.544], [4.339, 7.033, 5.716], [10.153, 8.806, 9.56], [5.071, 0.001, 0.993], [5.82, 9.405, 2.114], [3.38, 2.06, 6.466], [6.401, 10.719, 8.783], [3.053, 11.24, 4.915], [4.308, 4.715, 10.756], [4.26, 3.866, 2.138], [4.263, 5.767, 8.28], [6.673, 3.513, 8.131], [0.44, 8.934, 7.098], [11.287, 9.625, 0.755], [0.471, 5.031, 11.373], [8.461, 4.027, 10.504], [6.061, 1.35, 7.572], [4.65, 9.453, 4.74], [10.197, 7.175, 6.018], [8.794, 6.204, 3.057], [0.563, 8.069, 2.425], [5.342, 2.184, 0.184], [2.772, 4.448, 6.143], [10.646, 2.077, 3.643], [10.314, 9.572, 4.988], [0.653, 3.883, 2.509], [0.7, 6.031, 4.471], [1.137, 10.231, 9.679], [1.914, 6.922, 6.969], [2.937, 9.173, 7.02], [10.799, 2.464, 1.084], [1.385, 1.333, 9.882], [9.476, 3.984, 2.559], [4.699, 5.006, 4.187], [8.666, 6.023, 0.659], [4.746, 10.882, 7.068], [8.319, 1.79, 8.255], [6.672, 4.606, 0.889], [9.067, 5.091, 7.929], [1.257, 2.639, 5.294], [7.031, 5.844, 10.051], [3.721, 7.298, 10.45], [2.255, 2.668, 0.2], [1.904, 0.216, 7.72], [11.069, 5.775, 9.143]], "P": [[1.0, 0.148, 8.932], [6.086, 7.865, 2.029], [0.813, 5.969, 10.235], [2.729, 3.061, 5.552], [10.742, 3.061, 2.484], [4.487, 10.111, 1.575], [7.669, 5.1, 11.248], [1.761, 8.369, 6.507], [10.519, 4.713, 8.122]], "Si": [[11.311, 1.693, 5.119], [10.886, 5.828, 5.467], [10.333, 8.751, 6.369], [6.338, 9.087, 8.998], [3.754, 5.826, 9.789], [4.422, 6.601, 4.135]]}}, "run_times": ["melt and quench on the learned potential PET-MAD-S 1.6 (with VASP's single points, to correct its pressure), 6 runs (96 to 102 atoms): 6,883 to 9,800 s each on 4 vCPUs (AMD EPYC).", "r²SCAN+rVV10 relaxation in VASP, 6 runs (96 to 102 atoms): 243 to 896 s each on 16 vCPUs (AMD EPYC, Intel Xeon).", "r²SCAN response to a field in VASP, 4 runs (99 to 102 atoms): 795 to 2,041 s each on 16 vCPUs (AMD EPYC, Intel Xeon).", "r²SCAN response to a field in VASP (again, by damped steps, as the Born charges had missed their sum rule), 4 runs (99 to 102 atoms): 911 to 3,360 s each on 16 vCPUs (AMD EPYC, Intel Xeon).", "r²SCAN+rVV10 force constants in VASP, 4 runs (99 to 102 atoms): 542 to 633 s each on 16 vCPUs (AMD EPYC, Intel Xeon).", "r²SCAN+rVV10 elastic constants in VASP, 6 runs (96 to 102 atoms): 881 to 977 s each on 16 vCPUs (AMD EPYC, Intel Xeon).", "HSE06 levels in VASP, 4 runs (99 to 102 atoms): 153 to 226 s each on 16 vCPUs (AMD EPYC, Intel Xeon).", "r²SCAN optical spectrum in VASP, 4 runs (99 to 102 atoms): 445 to 806 s each on 16 vCPUs (AMD EPYC)."]}